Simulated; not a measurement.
{"formula": "SrNpBr6", "space_group": "R-3", "property": "effective masses", "method": {"name": "r²SCAN+rVV10 without spin–orbit coupling or phonons, as the bare bands' conductivity masses, averaged over each edge's carriers at 300 K", "program": "The DFT code and BoltzTraP2 26.3.1"}, "notes": ["A carrier's mass is the harmonic mean over directions.", "The distance to the next band is the least at one k-point, among the states within 0.1 eV of the edge.", "A density-of-states mass is that of one band with both spins which would hold as many carriers.", "Spin–orbit coupling splits a degenerate valence top, and can make the holes' density-of-states mass lighter.", "The moments are held in their order, which a real crystal may have lost at 300 K. Another order, even of nearly the same energy, can halve or double a heavy mass.", "In reality an actinide's 5f bands are much changed by spin–orbit coupling and by correlation, which are left out, so the figures for any edge that is made of them are only a rough guide.", "Coordinates of k are in the reciprocal axes of the conventional cell.", "The remaining notes are on the crystal's structure and ground state.", "A partly filled 5f shell has several states in r²SCAN, and a calculation can end in one that is up to 0.1 eV per atom above the lowest, with another gap and another ranking of the magnetic orders.", "The ground state's moments on neptunium are the spins alone, without the orbital moments that spin–orbit coupling brings. The real moments on neptunium, and their order, may be quite different, or they may vanish.", "r²SCAN puts the filled 5f levels of neptunium too high and the empty ones too low, so the real gap may be much wider than r²SCAN's, as it was by 1.5 to 2 eV in our tests of three dioxides.", "With spin–orbit coupling a gap in r²SCAN+rVV10 is usually too narrow, so it needn't be nearer the real one than the gap without.", "r²SCAN+rVV10 can choose the wrong magnetic order, or give one to a crystal that really has none."], "caution": "Some of these results are doubtful; see the notes after them.", "structure": {"cell": {"a": 7.01, "c": 19.691}, "sites": [["Sr", "3a", 0, 0, 0], ["Np", "3b", 0, 0, 0.5], ["Br", "18f", 0.029, 0.3371, 0.4198]], "relaxed_in": "r²SCAN+rVV10", "starting_structure": "a calculated one from the Alexandria database"}, "values": {"electron_mass_mₑ": 14, "electron_masses_by_direction_mₑ": {"in the ab plane": 18, "along c": 10}, "electron_density_of_states_mass_mₑ": 6.3, "effective_density_of_conduction_states_at_300_K_per_cm3": 3.9e+20, "conduction_bottom_at": "zone-boundary point k = (0, 0, 1.5)", "distance_to_the_next_conduction_band_of_its_spin_eV": 0.0, "distance_to_the_conduction_bottom_of_the_other_spin_eV": 0.65, "hole_mass_mₑ": 5.0, "hole_masses_by_direction_mₑ": {"in the ab plane": 7.6, "along c": 3.0}, "hole_density_of_states_mass_mₑ": 4.8, "effective_density_of_valence_states_at_300_K_per_cm3": 2.6e+20, "valence_top_at": "Γ", "distance_to_the_next_valence_band_of_its_spin_eV": 0.0, "distance_to_the_valence_top_of_the_other_spin_eV": 0.57}, "ground_state": {"method": "r²SCAN+rVV10", "program": "dft", "energy_above_hull_meV_per_atom": 5, "magnetic_order": "ferromagnetic", "kind_of_order_is_decided_in_this_method": false}, "notes_on_the_results": {"notes": ["Two bands of one spin meet at the valence top, to within 5 meV.", "The gap of these bands, 1.55 eV, is well under HSE06's, 2.93, so their edges may be other states than the real ones, or have other shapes.", "The remaining notes are on the crystal's structure and ground state.", "The magnetic order is undecided, since the lowest states are too close to rank with confidence. The spins lie 7.0 Å or more apart and hardly couple, so they would be paramagnetic at all but the lowest temperatures.", "The gap depends on the order: in r²SCAN+rVV10 and on the same k-points, another state, with opposed spins and no net moment, has a gap that is 0.09 eV wider."], "on_the_method": {"known_error": "We have no test on magnets or on bands as narrow as its electrons' and holes', whose masses depend strongly on the functional, and whose real carriers often hop as small polarons."}}, "run_times": {"this_property": ["r²SCAN+rVV10 single point with band energies, 5 runs (8 atoms, 200 k-points, spin-polarised): from 43 s (bands at 231 k-points) to 2.7 min (bands at 320 k-points) on 16 vCPUs, summing to 6.9 min.", "BoltzTraP2, band interpolation and Boltzmann transport (8 atoms, 7 bands, 281 irreducible k-points): 5 s on 4 vCPUs (Intel Xeon).", "Together these used 1.9 vCPU-hours."]}}